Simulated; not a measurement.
{"material": "amorphous SiO₂/largely crystalline HfO₂ with an oxide layer of 50% Ge and 50% Ho", "family": "dipole layers between amorphous silica and largely crystalline hafnia", "design": {"dopant": "Ho", "codopant": "Ge", "share": 50}, "added_cations_1e14_per_cm2": {"Ge": 3.63, "Ho": 3.63}, "method": "Learned potentials made this structure. NEP89 quenched the two films, and PET-MAD relaxed them, and then, with every mass set to 25 u, melted the middle of the stack at 5000 K, held it at 3200 K for 4.5 ps, cooled it to 1400 K in 9 ps and then to 100 K, and relaxed it. r²SCAN in our DFT code at 500 eV (PAW, Γ point, dipole correction) then relaxed it for up to 12 steps, towards 0.12 eV/Å. Atoms tagged 0 stayed where the potentials put them, and those tagged 2 moved as one body. The undoped stacks' and crystalline oxides' values were calculated beforehand in our DFT code, with the same PAW files. A threshold shift is the vacuum step of a blank, which is the same stack with a layer of HfO₂, less this stack's. The learned potential is poor for open 4f shells, so it melted Y in place of Ho, and only the DFT relaxation tells the two apart. There Ho is trivalent, with its 4f electrons held in the core, so their levels are left out of the gap.", "check_against_measurements": "This method missed its check: for six elements, differences between mean shifts were 0.32 V off, where 0.25 was allowed and predicting no change gives 0.44. That supports a large change's direction, and not its size. The other quantities are unchecked. No measured shift was compared for Ge. No measured shift was compared for Ho.", "limits": "There is no silicon channel, gate metal or fixed charge, and the layer was put at the interface by hand. The potentials have no explicit long-range electrostatics. PET-MAD's energies favour large dipoles more than r²SCAN's do, so it probably exaggerates differences between layers. The slab's free faces can set its gap. The melt's height is fixed by an assumed volume for each oxide, which the added thickness mostly repeats.", "note": "This is one small glass. Its step scatters from glass to glass by 0.6 to 1.2 V, depending on the layer, so only the mean of many is a prediction. A state's shares are as our DFT code divides it among the atoms, and another division would give other shares.", "caution": "Some of these results are doubtful; see the notes after them.", "zero_of_the_shifts": "The blank only adds HfO₂ to HfO₂, which should shift nothing, yet its vacuum step lies 0.26 ± 0.05 V from that of the stack with no layer, for an unknown cause. So the zero of these shifts is unsure by about that much, and those from the blank were mostly more negative than the measured ones. This layer's mean shift is negative from the blank and positive from the stack with no layer, so the calculation doesn't show which way it moves a threshold.", "threshold_shift_of_all_cells_V": {"mean": -0.225, "standard_error": 0.069, "cells": 126, "mean_from_the_stack_with_no_layer": 0.033}, "r2SCAN": {"vacuum_step_hafnia_less_silica_eV": -0.673, "slab_gap_eV": 3.972, "highest_filled_state_shares": {"O": 0.96, "Si": 0.0, "Hf": 0.04, "Ge": 0.0, "Ho": 0.0}, "lowest_empty_state_shares": {"O": 0.58, "Si": 0.02, "Hf": 0.19, "Ge": 0.13, "Ho": 0.08}, "threshold_shift_V": -0.935, "largest_force_left_eV_per_angstrom": 0.108, "dopants": {"Ge": {"effective_coordination_number": 3.92, "oxygen_bond_angstrom": 1.754, "share_of_its_oxygens_on_Si": 0.07, "share_of_its_oxygens_on_Hf": 0.73}, "Ho": {"effective_coordination_number": 4.78, "oxygen_bond_angstrom": 2.225, "share_of_its_oxygens_on_Si": 0.39, "share_of_its_oxygens_on_Hf": 0.5}}, "Si_O_Si_bridges": 44, "oxygens_on_one_Si": 8, "O_O_bonds": 0}, "structure_from_the_learned_potentials": {"cell_angstrom": [10.5, 10.5, 29.0], "elements": "O O O Si O Si O Si O O O Si Si O Si O Si O O Si O O O Si Si O O O Si Si O Si O Si O Si O Si O Si O O Si O Si O O O O Si O O O O O O O O O O Si O Si O Si O O O O O Si O Hf Hf O Hf O O O O O O Hf O Hf Hf O Hf O Hf O O O O O Hf Hf Hf O O Hf O Hf O O O O Hf Hf O O O Hf O O O Hf O O Hf O O O Hf O O O O O O Hf O Hf O O O Hf O O Hf O O Hf O Ge O Ho O O O O O Ge O O O Ge O O Ge O O Ho O Ho Ho", "tags": "1110100110100011111010010000001110010101011001001011010100111100100011102221121221221211112211121112121211212121221211222122212121112122121212211111111111111111111111", "positions_angstrom": [[2.362, 5.94, 9.901], [4.018, 2.072, 11.66], [4.379, 0.35, 9.736], [3.048, 6.274, 8.461], [5.989, 6.11, 10.057], [3.704, 4.766, 5.996], [3.866, 1.414, 7.506], [4.531, 0.579, 11.324], [1.232, 9.427, 12.7], [5.513, 8.206, 5.381], [6.696, 4.328, 12.076], [8.765, 9.824, 6.314], [5.03, 0.634, 8.323], [2.208, 0.648, 5.557], [2.371, 9.054, 11.623], [6.052, 0.172, 11.687], [5.68, 7.332, 9.047], [8.214, 9.445, 11.296], [8.413, 1.431, 9.866], [8.962, 6.721, 6.505], [4.47, 6.498, 16.946], [8.94, 5.704, 7.785], [10.147, 10.12, 5.47], [2.478, 5.885, 11.504], [7.987, 1.631, 8.301], [7.657, 6.452, 5.534], [0.04, 3.918, 8.942], [5.44, 9.821, 7.432], [5.764, 9.775, 5.825], [8.961, 4.293, 8.581], [3.639, 9.956, 12.058], [6.647, 9.155, 11.427], [1.113, 1.418, 9.196], [3.611, 1.467, 5.906], [2.461, 5.691, 5.393], [6.133, 8.05, 14.312], [8.666, 0.412, 7.504], [0.499, 3.888, 12.723], [1.766, 6.825, 7.64], [1.012, 10.29, 9.14], [6.324, 6.992, 7.579], [7.962, 4.39, 9.83], [3.897, 3.444, 10.781], [6.371, 1.542, 8.373], [6.106, 6.777, 5.973], [9.338, 1.087, 12.212], [8.414, 3.063, 7.651], [5.112, 5.533, 5.57], [2.047, 9.4, 10.065], [1.471, 6.856, 6.031], [6.133, 8.602, 9.971], [10.144, 10.008, 9.937], [4.819, 0.511, 5.229], [3.567, 4.714, 11.791], [8.879, 8.308, 6.91], [5.282, 3.679, 9.988], [3.632, 4.993, 7.616], [3.628, 3.132, 5.584], [2.659, 7.447, 11.969], [0.7, 3.056, 11.327], [9.036, 0.27, 10.835], [6.366, 8.189, 12.69], [1.202, 9.896, 5.976], [1.726, 8.403, 5.496], [6.509, 4.643, 10.54], [1.096, 9.805, 7.58], [4.09, 7.516, 8.66], [7.354, 10.024, 5.497], [1.252, 2.918, 13.824], [2.674, 3.329, 9.716], [1.094, 2.943, 9.755], [10.402, 6.494, 5.763], [4.123, 9.419, 23.337], [9.38, 9.414, 23.349], [5.27, 0.666, 23.771], [5.622, 7.623, 18.431], [0.397, 1.383, 16.044], [0.344, 2.414, 21.952], [1.981, 9.631, 17.776], [5.595, 5.918, 21.952], [5.266, 4.169, 23.766], [6.761, 7.418, 20.078], [4.119, 5.915, 23.336], [8.126, 2.414, 21.766], [5.958, 0.548, 18.363], [1.461, 0.666, 22.234], [7.292, 2.115, 17.796], [2.736, 5.816, 19.68], [1.771, 0.636, 19.975], [7.949, 5.835, 19.623], [0.346, 9.416, 21.953], [8.121, 5.918, 21.765], [3.163, 1.48, 15.251], [1.588, 4.184, 20.15], [3.985, 4.35, 19.232], [1.456, 7.665, 22.23], [8.983, 2.534, 16.539], [2.861, 9.236, 19.587], [7.055, 0.884, 20.07], [2.83, 0.671, 23.709], [0.634, 0.605, 18.182], [0.023, 7.66, 23.764], [3.025, 2.637, 19.588], [5.265, 7.666, 23.767], [6.802, 5.985, 17.848], [9.245, 7.246, 18.569], [8.084, 0.666, 23.727], [6.209, 5.083, 16.126], [4.12, 2.415, 23.338], [4.417, 1.23, 19.338], [2.869, 5.912, 21.747], [9.958, 9.352, 14.381], [1.457, 4.164, 22.231], [2.874, 9.427, 21.749], [10.497, 3.927, 16.408], [5.601, 9.419, 21.957], [10.292, 5.748, 17.324], [1.66, 7.724, 20.102], [2.826, 4.167, 23.705], [9.378, 2.412, 23.348], [0.341, 5.913, 21.948], [2.437, 4.89, 15.482], [8.08, 7.666, 23.722], [6.711, 4.166, 22.248], [0.023, 4.163, 23.766], [8.514, 1.138, 15.024], [2.873, 2.414, 21.748], [5.337, 0.734, 16.428], [2.827, 7.668, 23.699], [7.099, 9.203, 18.228], [8.157, 2.486, 19.638], [10.02, 6.664, 15.678], [9.375, 5.912, 23.347], [7.029, 4.109, 20.128], [8.08, 4.165, 23.722], [8.13, 9.424, 21.766], [1.797, 2.987, 15.892], [0.027, 0.663, 23.769], [7.711, 3.846, 15.584], [6.715, 0.667, 22.251], [4.559, 9.369, 18.119], [5.6, 2.416, 21.958], [6.71, 7.667, 22.248], [1.163, 5.446, 12.446], [8.849, 8.979, 18.494], [2.065, 2.305, 17.838], [7.684, 2.876, 13.254], [9.735, 2.059, 18.451], [4.844, 3.622, 16.114], [9.51, 4.054, 13.19], [7.299, 8.858, 15.165], [4.765, 8.712, 14.773], [2.841, 6.335, 16.326], [2.278, 7.757, 15.468], [9.903, 9.968, 19.405], [6.262, 6.48, 14.753], [8.65, 9.882, 15.376], [9.116, 4.594, 18.566], [9.379, 9.827, 16.986], [4.894, 2.047, 15.33], [1.764, 6.105, 17.795], [4.084, 7.43, 19.643], [0.617, 7.504, 14.07], [5.812, 2.048, 13.919], [0.36, 0.761, 13.681], [3.558, 9.78, 16.098]]}, "structure_after_r2SCAN": {"cell_angstrom": [10.5, 10.5, 29.0], "elements": "O O O Si O Si O Si O O O Si Si O Si O Si O O Si O O O Si Si O O O Si Si O Si O Si O Si O Si O Si O O Si O Si O O O O Si O O O O O O O O O O Si O Si O Si O O O O O Si O Hf Hf O Hf O O O O O O Hf O Hf Hf O Hf O Hf O O O O O Hf Hf Hf O O Hf O Hf O O O O Hf Hf O O O Hf O O O Hf O O Hf O O O Hf O O O O O O Hf O Hf O O O Hf O O Hf O O Hf O Ge O Ho O O O O O Ge O O O Ge O O Ge O O Ho O Ho Ho", "tags": "1110100110100011111010010000001110010101011001001011010100111100100011102221121221221211112211121112121211212121221211222122212121112122121212211111111111111111111111", "positions_angstrom": [[2.356, 5.926, 9.883], [3.978, 2.061, 11.616], [4.373, 0.349, 9.725], [3.048, 6.274, 8.461], [5.97, 6.12, 10.057], [3.704, 4.766, 5.996], [3.866, 1.414, 7.506], [4.562, 0.589, 11.308], [1.304, 9.436, 12.654], [5.513, 8.206, 5.381], [6.682, 4.349, 12.069], [8.765, 9.824, 6.314], [5.03, 0.634, 8.323], [2.208, 0.648, 5.557], [2.442, 9.046, 11.593], [6.103, 0.199, 11.6], [5.678, 7.33, 9.033], [8.241, 9.454, 11.222], [8.436, 1.451, 9.854], [8.962, 6.721, 6.505], [4.391, 6.42, 16.681], [8.94, 5.704, 7.785], [10.147, 10.12, 5.47], [2.492, 5.875, 11.48], [7.987, 1.631, 8.301], [7.657, 6.452, 5.534], [0.04, 3.918, 8.942], [5.44, 9.821, 7.432], [5.764, 9.775, 5.825], [8.961, 4.293, 8.581], [3.722, 9.922, 12.036], [6.673, 9.177, 11.332], [1.161, 1.427, 9.132], [3.611, 1.467, 5.906], [2.461, 5.691, 5.393], [6.102, 7.998, 14.15], [8.666, 0.412, 7.504], [0.46, 3.89, 12.616], [1.766, 6.825, 7.64], [1.058, 10.301, 9.13], [6.324, 6.992, 7.579], [7.957, 4.404, 9.824], [3.901, 3.442, 10.752], [6.371, 1.542, 8.373], [6.106, 6.777, 5.973], [9.377, 1.099, 12.18], [8.414, 3.063, 7.651], [5.112, 5.533, 5.57], [2.098, 9.408, 10.042], [1.471, 6.856, 6.031], [6.165, 8.629, 9.881], [10.201, 10.04, 9.942], [4.819, 0.511, 5.229], [3.577, 4.705, 11.77], [8.879, 8.308, 6.91], [5.297, 3.671, 9.977], [3.632, 4.993, 7.616], [3.628, 3.132, 5.584], [2.692, 7.435, 11.927], [0.72, 3.032, 11.255], [9.068, 0.29, 10.813], [6.356, 8.168, 12.538], [1.202, 9.896, 5.976], [1.726, 8.403, 5.496], [6.504, 4.656, 10.535], [1.096, 9.805, 7.58], [4.09, 7.516, 8.66], [7.354, 10.024, 5.497], [1.202, 2.905, 13.692], [2.697, 3.344, 9.667], [1.124, 2.946, 9.697], [10.402, 6.494, 5.763], [4.066, 9.347, 23.05], [9.323, 9.342, 23.062], [5.213, 0.594, 23.484], [5.566, 7.569, 18.149], [0.368, 1.348, 15.836], [0.287, 2.342, 21.666], [1.927, 9.575, 17.508], [5.538, 5.846, 21.665], [5.209, 4.096, 23.48], [6.688, 7.335, 19.791], [4.062, 5.843, 23.05], [8.069, 2.342, 21.479], [5.903, 0.483, 18.09], [1.404, 0.594, 21.948], [7.224, 2.058, 17.543], [2.697, 5.743, 19.396], [1.718, 0.57, 19.708], [7.864, 5.757, 19.335], [0.29, 9.344, 21.667], [8.064, 5.845, 21.479], [3.069, 1.378, 14.962], [1.533, 4.126, 19.858], [3.936, 4.273, 18.946], [1.399, 7.592, 21.944], [8.949, 2.541, 16.349], [2.8, 9.16, 19.31], [6.989, 0.806, 19.796], [2.773, 0.598, 23.423], [0.581, 0.537, 17.922], [-0.034, 7.588, 23.478], [2.982, 2.567, 19.33], [5.208, 7.594, 23.481], [6.713, 5.908, 17.572], [9.184, 7.178, 18.333], [8.027, 0.594, 23.441], [6.091, 5.003, 15.882], [4.063, 2.343, 23.052], [4.366, 1.164, 19.065], [2.812, 5.84, 21.461], [9.9, 9.337, 14.16], [1.4, 4.092, 21.945], [2.818, 9.355, 21.462], [10.503, 3.895, 16.177], [5.544, 9.347, 21.671], [10.223, 5.709, 17.069], [1.602, 7.652, 19.813], [2.769, 4.095, 23.418], [9.321, 2.339, 23.062], [0.284, 5.841, 21.662], [2.364, 4.901, 15.171], [8.024, 7.594, 23.436], [6.654, 4.094, 21.961], [-0.034, 4.091, 23.48], [8.453, 1.114, 14.883], [2.816, 2.342, 21.462], [5.245, 0.68, 16.17], [2.77, 7.596, 23.413], [7.057, 9.141, 17.97], [8.077, 2.416, 19.373], [9.965, 6.64, 15.444], [9.318, 5.84, 23.061], [6.96, 4.04, 19.855], [8.023, 4.093, 23.435], [8.073, 9.352, 21.48], [1.813, 2.99, 15.692], [-0.03, 0.591, 23.482], [7.622, 3.797, 15.358], [6.658, 0.595, 21.965], [4.501, 9.313, 17.849], [5.543, 2.344, 21.672], [6.653, 7.595, 21.962], [1.144, 5.443, 12.359], [8.801, 8.921, 18.275], [2.029, 2.241, 17.592], [7.691, 2.84, 13.145], [9.684, 1.996, 18.219], [4.676, 3.546, 15.824], [9.465, 4.084, 13.036], [7.269, 8.815, 14.98], [4.724, 8.626, 14.612], [2.766, 6.318, 16.056], [2.203, 7.767, 15.251], [9.864, 9.911, 19.174], [6.24, 6.428, 14.558], [8.606, 9.858, 15.175], [8.98, 4.504, 18.21], [9.369, 9.742, 16.763], [4.803, 1.966, 15.048], [1.699, 6.055, 17.524], [4.027, 7.364, 19.352], [0.561, 7.506, 13.88], [5.786, 1.988, 13.685], [0.423, 0.732, 13.614], [3.486, 9.739, 15.861]]}, "notes_on_the_results": {"known_limit": "Where our DFT code holds a lanthanide's 4f shell in the core, it uses pslibrary's PAW files with an added f projector. That projector was set by agreement with VASP, so a repeat in VASP isn't wholly independent. "}, "run_times": ["melt and quench of 2 cells with the learned potential PET-MAD, 64 runs (166 atoms): 2,345 to 5,804 s each on 4 vCPUs (AMD EPYC, Intel Xeon).", "r²SCAN relaxation in our DFT code, 127 runs (166 atoms): 104 to 1,293 s each on 16 vCPUs (AMD EPYC, Intel Xeon).", "HSE06 single point in our DFT code, 4 runs (166 atoms): 643 to 992 s each on 16 vCPUs (AMD EPYC)."]}